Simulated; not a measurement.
{"material": "amorphous Tm₂O₃ on InP", "family": "amorphous insulators on silicon, germanium and other cubic channels", "design": {"channel": "InP", "host": "Tm", "guest": null, "share": 0.4, "nitrogen": 0}, "what": "one periodic stack of amorphous Tm₂O₃ and InP(001), with two interfaces", "formula": "In48Tm54O93P40", "method": "A stack is periodic, with two abrupt interfaces on InP(001), and has no native oxide, interlayer, hydrogen or fixed charge. Both of the channel's faces end in In. The insulator has just enough extra anions to take the electrons of the faces' cut bonds. The insulator was melted and quenched between the faces by the learned potential PET-MAD, with every mass set to 25 u, under restraints that keep the channel whole, its back bonds free of anions, the anions apart and the film unpolarised. Then r²SCAN relaxed it for up to about eight steps at one k-point, with the channel's inner planes held, and lined up the two sides by the potentials at their atoms. The insulator's edges are medians over 6 cells of the glass alone, which PET-MAD quenched and r²SCAN relaxed. They are from PBE0 with 1/ε∞ of exact exchange, in one snapshot of PET-MAD's zero-point and 300 K vibrations. The channel's edges are HSE06's at r²SCAN's lattice, with the valence edge raised as spin–orbit coupling raises r²SCAN's. The code is our DFT code, but for the channel's lattice and spin–orbit shift and the glass's ε∞, which are VASP's.", "check_against_measurements": {"summary": "This method failed its check, against internal photoemission from one group on 12 channels and photoemission from seven groups on silicon. Between channels, a change in the insulator's conduction edge over the channel's valence edge was 0.68 eV off (root mean square), where 0.5 was allowed and predicting no change gives 0.70. A change of insulator was 0.69 eV off for electrons, against 0.64, and 0.87 for holes, against 0.92. Without silica, both were about twice as far off as predicting no change. Against internal photoemission, the conduction edges of insulators other than silica lay 0.5 eV too low on silicon, on average, and 0.5 eV too high on germanium. Barriers for holes were 0.7 eV too high on average, and Al₂O₃'s and HfO₂'s on silicon 0.9 to 2.3 eV too high. Nine of the alloy channels weren't compared, SiGe among them. The channel's gap, which the barrier for electrons subtracts, is unchecked, as are the density, the permittivity and the bonds.", "properties": {}}, "known_limit": "Where our DFT code holds a lanthanide's 4f shell in the core, it uses pslibrary's PAW files with an added f projector. That projector was set by agreement with VASP, so a repeat in VASP isn't wholly independent.", "caveats": ["The potential feels no long-range field, and it sets where the ions near the interface end up, and so the interface's dipole. Melting eight pairs again in r²SCAN moved their mean barriers by up to 0.7 eV, and the standard errors leave that out.", "A stack has a gap if r²SCAN gives it over 0.3 eV at its one k-point. The others are averaged in, and the mean is unsound if they are the majority.", "The learned potential treated Tm as Lu. DFT has Tm with its 4f shell in the core, so the edges leave out any 4f levels.", "By our own rule, a cell is partly crystallised if its cations' strongest Bragg peak is over half a perfect crystal's. Glassy ones have 0.15 to 0.4 of it, and some lie between.", "The hybrid's gaps of these glasses can miss those of real films by about 2 eV either way. Silica's is 9.9 eV against a measured 8.9 (Afanas'ev and Stesmans, 2000)."], "this_stack": {"electron_barrier_ev": 2.561, "hole_barrier_ev": 1.766, "r2scan_gap_at_one_k_point_ev": 1.819}, "mean_of_all_stacks": {"electron_barrier_ev": 2.398, "hole_barrier_ev": 1.93, "percent_with_a_gap": 100.0}, "partly_crystallised": false, "strongest_bragg_peak_of_the_cations": 0.491, "mean_atom_of_the_channel_faces": {"bonds_to_insulator_anions": 2.688, "bonds_to_insulator_cations": 0.0, "bonds_along_the_face": 0.0, "share_with_under_four_bonds": 0.0}, "largest_force_left_ev_angstrom": 0.128, "quench_ps": 14.1, "structure_from_learned_potential": {"lattice_angstrom": [[11.81, 0.0, 0.0], [0.0, 11.81, 0.0], [0.0, 0.0, 31.725]], "sites_fractional": [["In", 0.9724, 0.9767, 0.4711], ["In", 0.2679, 0.249, 0.4562], ["In", 0.0165, 0.5043, 0.4709], ["In", 0.2533, 0.7462, 0.465], ["In", 0.4791, 0.9946, 0.4716], ["In", 0.755, 0.2481, 0.4634], ["In", 0.4867, 0.4943, 0.468], ["In", 0.7642, 0.7635, 0.4646], ["P", 0.1293, 0.3802, 0.4189], ["P", 0.3819, 0.1163, 0.4135], ["P", 0.1178, 0.8746, 0.4233], ["P", 0.3769, 0.6252, 0.4169], ["P", 0.6267, 0.3825, 0.42], ["P", 0.8834, 0.1223, 0.4196], ["P", 0.6186, 0.876, 0.4223], ["P", 0.8859, 0.6272, 0.4221], ["In", 0.0024, 0.2521, 0.3722], ["In", 0.2441, 0.9965, 0.3722], ["In", 0.0021, 0.7517, 0.3722], ["In", 0.2519, 0.5026, 0.3707], ["In", 0.505, 0.2536, 0.3718], ["In", 0.747, 0.9988, 0.3737], ["In", 0.5027, 0.7528, 0.3721], ["In", 0.7544, 0.5046, 0.3733], ["P", 0.125, 0.125, 0.3257], ["P", 0.375, 0.375, 0.3257], ["P", 0.125, 0.625, 0.3257], ["P", 0.375, 0.875, 0.3257], ["P", 0.625, 0.125, 0.3257], ["P", 0.875, 0.375, 0.3257], ["P", 0.625, 0.625, 0.3257], ["P", 0.875, 0.875, 0.3257], ["In", 0.0, 0.0, 0.2792], ["In", 0.25, 0.25, 0.2792], ["In", 0.0, 0.5, 0.2792], ["In", 0.25, 0.75, 0.2792], ["In", 0.5, 0.0, 0.2792], ["In", 0.75, 0.25, 0.2792], ["In", 0.5, 0.5, 0.2792], ["In", 0.75, 0.75, 0.2792], ["P", 0.125, 0.375, 0.2327], ["P", 0.375, 0.125, 0.2327], ["P", 0.125, 0.875, 0.2327], ["P", 0.375, 0.625, 0.2327], ["P", 0.625, 0.375, 0.2327], ["P", 0.875, 0.125, 0.2327], ["P", 0.625, 0.875, 0.2327], ["P", 0.875, 0.625, 0.2327], ["In", 0.0, 0.25, 0.1861], ["In", 0.25, 0.0, 0.1861], ["In", 0.0, 0.75, 0.1861], ["In", 0.25, 0.5, 0.1861], ["In", 0.5, 0.25, 0.1861], ["In", 0.75, 0.0, 0.1861], ["In", 0.5, 0.75, 0.1861], ["In", 0.75, 0.5, 0.1861], ["P", 0.125, 0.125, 0.1396], ["P", 0.375, 0.375, 0.1396], ["P", 0.125, 0.625, 0.1396], ["P", 0.375, 0.875, 0.1396], ["P", 0.625, 0.125, 0.1396], ["P", 0.875, 0.375, 0.1396], ["P", 0.625, 0.625, 0.1396], ["P", 0.875, 0.875, 0.1396], ["In", 0.0007, 0.9974, 0.0907], ["In", 0.257, 0.2434, 0.0919], ["In", 0.004, 0.4961, 0.0946], ["In", 0.2503, 0.7499, 0.0912], ["In", 0.4971, 0.0029, 0.092], ["In", 0.7506, 0.2496, 0.0926], ["In", 0.501, 0.499, 0.0927], ["In", 0.7482, 0.7532, 0.094], ["P", 0.133, 0.3764, 0.0476], ["P", 0.3699, 0.1138, 0.0397], ["P", 0.1246, 0.8706, 0.0421], ["P", 0.3709, 0.6157, 0.0436], ["P", 0.6367, 0.3853, 0.0455], ["P", 0.8676, 0.1208, 0.0441], ["P", 0.6322, 0.8847, 0.0464], ["P", 0.8762, 0.6231, 0.0516], ["In", 0.0062, 0.2478, 0.0055], ["In", 0.215, 0.0002, 0.9845], ["In", 0.9921, 0.733, 0.9977], ["In", 0.2344, 0.497, 0.9912], ["In", 0.5127, 0.2472, 0.0062], ["In", 0.7508, 0.998, 0.9891], ["In", 0.5059, 0.7525, 0.0064], ["In", 0.7628, 0.5261, 0.9943], ["O", 0.6561, 0.6137, 0.6934], ["O", 0.6702, 0.32, 0.7358], ["O", 0.6492, 0.9133, 0.938], ["O", 0.2582, 0.5433, 0.6952], ["O", 0.0822, 0.0707, 0.8833], ["Tm", 0.4879, 0.0057, 0.943], ["O", 0.1204, 0.867, 0.8208], ["O", 0.6788, 0.4375, 0.817], ["O", 0.1209, 0.1251, 0.7844], ["O", 0.4787, 0.7697, 0.7087], ["O", 0.3228, 0.5353, 0.8194], ["Tm", 0.4964, 0.2496, 0.529], ["O", 0.8731, 0.1251, 0.735], ["Tm", 0.7629, 0.0056, 0.7714], ["O", 0.4291, 0.338, 0.5866], ["O", 0.4119, 0.8272, 0.624], ["Tm", 0.5258, 0.5311, 0.8116], ["O", 0.1527, 0.6252, 0.5009], ["O", 0.877, 0.3851, 0.4865], ["Tm", 0.0005, 0.1579, 0.8319], ["O", 0.2922, 0.9236, 0.7001], ["O", 0.0371, 0.0271, 0.5297], ["O", 0.7563, 0.6631, 0.5197], ["Tm", 0.507, 0.2674, 0.8837], ["Tm", 0.7451, 0.2733, 0.8032], ["O", 0.4434, 0.3178, 0.6809], ["Tm", 0.4875, 0.2496, 0.7495], ["O", 0.4038, 0.5958, 0.517], ["O", 0.882, 0.8625, 0.9715], ["O", 0.1204, 0.2922, 0.851], ["O", 0.5777, 0.8973, 0.5345], ["O", 0.3147, 0.0252, 0.8241], ["Tm", 0.2739, 0.2081, 0.8173], ["Tm", 0.737, 0.475, 0.8778], ["O", 0.4832, 0.5303, 0.6405], ["Tm", 0.0145, 0.4244, 0.5972], ["Tm", 0.7907, 0.2433, 0.5941], ["Tm", 0.7206, 0.0239, 0.8795], ["O", 0.1716, 0.1863, 0.5042], ["O", 0.5045, 0.4629, 0.8788], ["O", 0.6946, 0.4306, 0.9434], ["Tm", 0.3246, 0.433, 0.644], ["Tm", 0.2947, 0.4655, 0.7568], ["O", 0.8231, 0.9087, 0.4972], ["O", 0.9881, 0.7791, 0.5859], ["O", 0.9188, 0.3458, 0.9606], ["O", 0.5531, 0.0605, 0.6554], ["O", 0.1689, 0.7642, 0.6486], ["Tm", 0.654, 0.7469, 0.7356], ["Tm", 0.1945, 0.6868, 0.8267], ["O", 0.6223, 0.1374, 0.97], ["Tm", 0.985, 0.7483, 0.6559], ["O", 0.4392, 0.0696, 0.7502], ["Tm", 0.2529, 0.9267, 0.6317], ["Tm", 0.2934, 0.7358, 0.702], ["Tm", 0.1364, 0.1846, 0.6278], ["O", 0.7753, 0.964, 0.5825], ["O", 0.8252, 0.1818, 0.5261], ["O", 0.3067, 0.0574, 0.9291], ["Tm", 0.2904, 0.4608, 0.885], ["O", 0.0304, 0.6282, 0.8066], ["O", 0.5364, 0.0775, 0.884], ["O", 0.6771, 0.3187, 0.6464], ["O", 0.9884, 0.6581, 0.7131], ["O", 0.8331, 0.0896, 0.8299], ["Tm", 0.5271, 0.2244, 0.6311], ["O", 0.7047, 0.6518, 0.8817], ["Tm", 0.2622, 0.7385, 0.9404], ["Tm", 0.698, 0.0444, 0.5301], ["O", 0.6636, 0.9277, 0.7182], ["Tm", 0.1495, 0.6968, 0.5852], ["Tm", 0.4849, 0.5174, 0.5719], ["Tm", 0.5867, 0.4489, 0.6938], ["Tm", 0.9929, 0.7645, 0.767], ["Tm", 0.9672, 0.9579, 0.9209], ["O", 0.4798, 0.4596, 0.752], ["O", 0.0478, 0.9114, 0.7322], ["O", 0.9947, 0.2382, 0.5875], ["Tm", 0.7033, 0.7912, 0.5662], ["O", 0.9478, 0.3623, 0.6942], ["O", 0.1566, 0.3659, 0.6368], ["O", 0.0756, 0.4192, 0.5324], ["O", 0.6242, 0.18, 0.5727], ["O", 0.4677, 0.3311, 0.951], ["O", 0.0777, 0.0054, 0.6299], ["Tm", 0.0033, 0.2364, 0.5213], ["O", 0.8162, 0.8091, 0.7747], ["O", 0.3245, 0.28, 0.8799], ["O", 0.134, 0.5446, 0.8751], ["O", 0.4018, 0.0994, 0.5184], ["O", 0.1341, 0.8788, 0.936], ["O", 0.6097, 0.1488, 0.4838], ["O", 0.8335, 0.8687, 0.8837], ["Tm", 0.2509, 0.4858, 0.5249], ["Tm", 0.9798, 0.0296, 0.6899], ["Tm", 0.7211, 0.9712, 0.6503], ["O", 0.6822, 0.8024, 0.6319], ["O", 0.0344, 0.5798, 0.6289], ["O", 0.8293, 0.1318, 0.6471], ["Tm", 0.5197, 0.5018, 0.9437], ["O", 0.1738, 0.3891, 0.9399], ["O", 0.6239, 0.6464, 0.9724], ["Tm", 0.7551, 0.7549, 0.934], ["O", 0.0999, 0.1319, 0.9702], ["Tm", 0.0496, 0.2628, 0.7422], ["O", 0.2284, 0.7494, 0.762], ["O", 0.3707, 0.3653, 0.4919], ["O", 0.1117, 0.4308, 0.7566], ["Tm", 0.9564, 0.9511, 0.5856], ["O", 0.2697, 0.0898, 0.5978], ["O", 0.9104, 0.4551, 0.8745], ["O", 0.9282, 0.3029, 0.7961], ["O", 0.6475, 0.9296, 0.8252], ["O", 0.2831, 0.7718, 0.8775], ["O", 0.4664, 0.2299, 0.8184], ["O", 0.6036, 0.6861, 0.795], ["O", 0.1217, 0.6284, 0.9683], ["O", 0.8354, 0.0846, 0.9316], ["O", 0.1034, 0.1616, 0.6914], ["Tm", 0.4767, 0.9585, 0.7019], ["Tm", 0.2005, 0.952, 0.7654], ["Tm", 0.7294, 0.7719, 0.8324], ["O", 0.2393, 0.8504, 0.5669], ["Tm", 0.014, 0.4963, 0.9273], ["O", 0.2798, 0.5473, 0.586], ["Tm", 0.8006, 0.2601, 0.6953], ["O", 0.5556, 0.6828, 0.5767], ["O", 0.3459, 0.5662, 0.9397], ["O", 0.3998, 0.8456, 0.9645], ["O", 0.6415, 0.1342, 0.7821], ["O", 0.3042, 0.2914, 0.7606], ["Tm", 0.2399, 0.0321, 0.5352], ["Tm", 0.766, 0.2551, 0.942], ["Tm", 0.426, 0.803, 0.5548], ["Tm", 0.7662, 0.4851, 0.5261], ["Tm", 0.2172, 0.9421, 0.8725], ["Tm", 0.1829, 0.2123, 0.9154], ["O", 0.7045, 0.2667, 0.8791], ["O", 0.3506, 0.8755, 0.4943], ["O", 0.8361, 0.4186, 0.5804], ["O", 0.8814, 0.6196, 0.9519], ["Tm", 0.0647, 0.5047, 0.6945], ["O", 0.8892, 0.8987, 0.6576], ["Tm", 0.0289, 0.4528, 0.8239], ["Tm", 0.5008, 0.0459, 0.8144], ["Tm", 0.5416, 0.7043, 0.6468], ["O", 0.5944, 0.4319, 0.5247]]}, "structure_after_r2scan": {"lattice_angstrom": [[11.81, 0.0, 0.0], [0.0, 11.81, 0.0], [0.0, 0.0, 31.725]], "sites_fractional": [["In", 0.9705, 0.9751, 0.4696], ["In", 0.2723, 0.2389, 0.4609], ["In", 0.0157, 0.5073, 0.4718], ["In", 0.2544, 0.7437, 0.4682], ["In", 0.4749, 0.0011, 0.4685], ["In", 0.7529, 0.2437, 0.4623], ["In", 0.482, 0.4988, 0.4682], ["In", 0.7649, 0.7611, 0.4646], ["P", 0.1322, 0.3781, 0.422], ["P", 0.3782, 0.1176, 0.4105], ["P", 0.1194, 0.8711, 0.4237], ["P", 0.3742, 0.6271, 0.4169], ["P", 0.6245, 0.3823, 0.4209], ["P", 0.8824, 0.1205, 0.4185], ["P", 0.6181, 0.8749, 0.423], ["P", 0.8866, 0.6265, 0.4217], ["In", 0.005, 0.2543, 0.3734], ["In", 0.2409, 0.9931, 0.3719], ["In", 0.0029, 0.7513, 0.3722], ["In", 0.2495, 0.5001, 0.3719], ["In", 0.5055, 0.255, 0.3716], ["In", 0.746, 0.9969, 0.3738], ["In", 0.5024, 0.7525, 0.3723], ["In", 0.7534, 0.503, 0.3738], ["P", 0.125, 0.125, 0.3257], ["P", 0.375, 0.375, 0.3257], ["P", 0.125, 0.625, 0.3257], ["P", 0.375, 0.875, 0.3257], ["P", 0.625, 0.125, 0.3257], ["P", 0.875, 0.375, 0.3257], ["P", 0.625, 0.625, 0.3257], ["P", 0.875, 0.875, 0.3257], ["In", 0.0, 0.0, 0.2792], ["In", 0.25, 0.25, 0.2792], ["In", 0.0, 0.5, 0.2792], ["In", 0.25, 0.75, 0.2792], ["In", 0.5, 0.0, 0.2792], ["In", 0.75, 0.25, 0.2792], ["In", 0.5, 0.5, 0.2792], ["In", 0.75, 0.75, 0.2792], ["P", 0.125, 0.375, 0.2327], ["P", 0.375, 0.125, 0.2327], ["P", 0.125, 0.875, 0.2327], ["P", 0.375, 0.625, 0.2327], ["P", 0.625, 0.375, 0.2327], ["P", 0.875, 0.125, 0.2327], ["P", 0.625, 0.875, 0.2327], ["P", 0.875, 0.625, 0.2327], ["In", 0.0, 0.25, 0.1861], ["In", 0.25, 0.0, 0.1861], ["In", 0.0, 0.75, 0.1861], ["In", 0.25, 0.5, 0.1861], ["In", 0.5, 0.25, 0.1861], ["In", 0.75, 0.0, 0.1861], ["In", 0.5, 0.75, 0.1861], ["In", 0.75, 0.5, 0.1861], ["P", 0.125, 0.125, 0.1396], ["P", 0.375, 0.375, 0.1396], ["P", 0.125, 0.625, 0.1396], ["P", 0.375, 0.875, 0.1396], ["P", 0.625, 0.125, 0.1396], ["P", 0.875, 0.375, 0.1396], ["P", 0.625, 0.625, 0.1396], ["P", 0.875, 0.875, 0.1396], ["In", 0.9996, 0.9982, 0.0907], ["In", 0.2548, 0.2447, 0.0925], ["In", 0.0039, 0.4965, 0.0948], ["In", 0.2496, 0.7504, 0.091], ["In", 0.4937, 0.0056, 0.0921], ["In", 0.7486, 0.2506, 0.093], ["In", 0.5014, 0.4994, 0.0922], ["In", 0.7463, 0.7534, 0.094], ["P", 0.1306, 0.3749, 0.0476], ["P", 0.3609, 0.1138, 0.0402], ["P", 0.1223, 0.8717, 0.0419], ["P", 0.3697, 0.6164, 0.0437], ["P", 0.6376, 0.3848, 0.0449], ["P", 0.8634, 0.1195, 0.0451], ["P", 0.6281, 0.8854, 0.0479], ["P", 0.8764, 0.6239, 0.0522], ["In", 0.0007, 0.2472, 0.0062], ["In", 0.2095, 0.9992, 0.9836], ["In", 0.989, 0.7361, 0.9978], ["In", 0.2313, 0.4978, 0.9922], ["In", 0.5023, 0.2496, 0.0085], ["In", 0.7422, 0.9971, 0.9907], ["In", 0.5012, 0.7577, 0.0061], ["In", 0.7909, 0.5081, 0.994], ["O", 0.6589, 0.6092, 0.6936], ["O", 0.6843, 0.3276, 0.7332], ["O", 0.6417, 0.9185, 0.939], ["O", 0.2545, 0.5347, 0.69], ["O", 0.0703, 0.0689, 0.8798], ["Tm", 0.4814, 0.0101, 0.9436], ["O", 0.1448, 0.8612, 0.8113], ["O", 0.6755, 0.4266, 0.819], ["O", 0.1237, 0.1319, 0.7826], ["O", 0.4828, 0.7656, 0.7077], ["O", 0.3292, 0.5261, 0.8229], ["Tm", 0.4973, 0.2514, 0.5278], ["O", 0.8609, 0.1262, 0.7352], ["Tm", 0.7505, 0.0097, 0.7703], ["O", 0.4326, 0.3338, 0.5861], ["O", 0.4106, 0.8136, 0.6231], ["Tm", 0.5265, 0.5272, 0.8122], ["O", 0.151, 0.6266, 0.5042], ["O", 0.8762, 0.3844, 0.4852], ["Tm", 0.9932, 0.1639, 0.8275], ["O", 0.2921, 0.9114, 0.6999], ["O", 0.0478, 0.0024, 0.5268], ["O", 0.762, 0.6593, 0.519], ["Tm", 0.505, 0.2738, 0.8844], ["Tm", 0.7472, 0.2756, 0.7946], ["O", 0.4453, 0.3118, 0.6807], ["Tm", 0.4741, 0.2511, 0.7479], ["O", 0.4008, 0.605, 0.5172], ["O", 0.8757, 0.8655, 0.9735], ["O", 0.1131, 0.2926, 0.8507], ["O", 0.5789, 0.891, 0.535], ["O", 0.3079, 0.0378, 0.8275], ["Tm", 0.2712, 0.2189, 0.8192], ["Tm", 0.7366, 0.4742, 0.879], ["O", 0.4863, 0.5256, 0.6398], ["Tm", 0.0038, 0.4139, 0.6068], ["Tm", 0.7897, 0.2298, 0.5923], ["Tm", 0.7161, 0.0432, 0.8808], ["O", 0.1585, 0.1854, 0.5051], ["O", 0.5085, 0.4675, 0.8809], ["O", 0.6947, 0.4407, 0.9446], ["Tm", 0.325, 0.425, 0.6415], ["Tm", 0.2943, 0.487, 0.7562], ["O", 0.823, 0.9055, 0.498], ["O", 0.9786, 0.7811, 0.5861], ["O", 0.9023, 0.3629, 0.9696], ["O", 0.5483, 0.056, 0.6563], ["O", 0.168, 0.757, 0.6474], ["Tm", 0.6563, 0.7439, 0.7358], ["Tm", 0.2007, 0.6806, 0.8254], ["O", 0.6089, 0.1349, 0.9738], ["Tm", 0.9834, 0.7608, 0.6554], ["O", 0.41, 0.0665, 0.7517], ["Tm", 0.2525, 0.9147, 0.6296], ["Tm", 0.3, 0.7251, 0.6985], ["Tm", 0.1363, 0.1721, 0.6231], ["O", 0.7754, 0.9694, 0.5831], ["O", 0.8242, 0.1769, 0.5232], ["O", 0.2954, 0.0609, 0.9289], ["Tm", 0.2906, 0.4624, 0.8872], ["O", 0.0283, 0.6392, 0.808], ["O", 0.528, 0.0841, 0.8844], ["O", 0.6802, 0.3113, 0.6457], ["O", 0.9831, 0.6736, 0.714], ["O", 0.8187, 0.1093, 0.8276], ["Tm", 0.5288, 0.2195, 0.6303], ["O", 0.7125, 0.6545, 0.8817], ["Tm", 0.257, 0.7405, 0.941], ["Tm", 0.6958, 0.0363, 0.5276], ["O", 0.6541, 0.9264, 0.7197], ["Tm", 0.1403, 0.688, 0.5833], ["Tm", 0.4825, 0.5161, 0.5712], ["Tm", 0.5893, 0.4448, 0.6925], ["Tm", 0.9926, 0.7791, 0.7684], ["Tm", 0.9621, 0.9718, 0.9254], ["O", 0.4792, 0.4517, 0.7521], ["O", 0.0601, 0.9193, 0.7327], ["O", 0.9884, 0.2241, 0.5862], ["Tm", 0.7108, 0.7887, 0.5661], ["O", 0.9631, 0.3747, 0.6795], ["O", 0.1693, 0.3489, 0.6252], ["O", 0.0665, 0.4265, 0.5356], ["O", 0.6207, 0.1729, 0.5711], ["O", 0.4721, 0.3346, 0.9522], ["O", 0.0723, 0.9914, 0.6312], ["Tm", 0.9965, 0.2538, 0.5202], ["O", 0.8143, 0.8221, 0.777], ["O", 0.3195, 0.2821, 0.8827], ["O", 0.1339, 0.5449, 0.8743], ["O", 0.3855, 0.1154, 0.5103], ["O", 0.1279, 0.8807, 0.9358], ["O", 0.6052, 0.1433, 0.4826], ["O", 0.828, 0.8844, 0.8852], ["Tm", 0.244, 0.4788, 0.5267], ["Tm", 0.9777, 0.0336, 0.6918], ["Tm", 0.7199, 0.9707, 0.6513], ["O", 0.688, 0.801, 0.6317], ["O", 0.0318, 0.5806, 0.6289], ["O", 0.8335, 0.129, 0.6476], ["Tm", 0.5214, 0.5104, 0.9461], ["O", 0.1641, 0.3878, 0.941], ["O", 0.6145, 0.6608, 0.9701], ["Tm", 0.7502, 0.7574, 0.9357], ["O", 0.0806, 0.1254, 0.9675], ["Tm", 0.0937, 0.2726, 0.7403], ["O", 0.2574, 0.6782, 0.7596], ["O", 0.3683, 0.3692, 0.4929], ["O", 0.1108, 0.4504, 0.7569], ["Tm", 0.9571, 0.9556, 0.5817], ["O", 0.2675, 0.0735, 0.5943], ["O", 0.9109, 0.4527, 0.8749], ["O", 0.9351, 0.3099, 0.7896], ["O", 0.6415, 0.9415, 0.8262], ["O", 0.2775, 0.7729, 0.8778], ["O", 0.4564, 0.2388, 0.8178], ["O", 0.608, 0.6837, 0.796], ["O", 0.1196, 0.6292, 0.9693], ["O", 0.8259, 0.0938, 0.9363], ["O", 0.1096, 0.1626, 0.689], ["Tm", 0.4738, 0.9559, 0.7035], ["Tm", 0.2138, 0.9775, 0.7618], ["Tm", 0.7265, 0.7831, 0.8345], ["O", 0.2379, 0.8383, 0.5654], ["Tm", 0.016, 0.5028, 0.9265], ["O", 0.2851, 0.5445, 0.5859], ["Tm", 0.8152, 0.2668, 0.6924], ["O", 0.5646, 0.6768, 0.576], ["O", 0.3415, 0.5673, 0.9414], ["O", 0.3894, 0.8524, 0.9665], ["O", 0.6229, 0.1403, 0.7769], ["O", 0.2824, 0.2978, 0.7581], ["Tm", 0.237, 0.0201, 0.5314], ["Tm", 0.7459, 0.2577, 0.9503], ["Tm", 0.4274, 0.7912, 0.5533], ["Tm", 0.7654, 0.4802, 0.5257], ["Tm", 0.2077, 0.9409, 0.8703], ["Tm", 0.1731, 0.2116, 0.9146], ["O", 0.6946, 0.2592, 0.8876], ["O", 0.3512, 0.8802, 0.4948], ["O", 0.833, 0.4046, 0.579], ["O", 0.8843, 0.6248, 0.9522], ["Tm", 0.0638, 0.5248, 0.6961], ["O", 0.8784, 0.8988, 0.6681], ["Tm", 0.025, 0.4587, 0.8224], ["Tm", 0.4932, 0.0534, 0.8155], ["Tm", 0.548, 0.6999, 0.6457], ["O", 0.5909, 0.4298, 0.5233]]}, "definitions": "The barrier for holes is the channel's valence edge less the insulator's, and that for electrons is the insulator's conduction edge less the channel's. By our own rule, the glass's valence edge passes over one filled level for every 20 anions, which in oxides usually puts it 0.2 to 0.7 eV under the highest, and with nitrogen can put it further. Its conduction edge passes over up to as many empty levels that are spread over fewer than ten atoms.", "run_times": ["r²SCAN and HSE06 on the channel's crystal in our DFT code (8 atoms): 28 s on 16 vCPUs (AMD EPYC).", "melt, quench and vibrations of the glass with PET-MAD, 6 runs (100 atoms): 1,040 to 2,305 s each on 4 vCPUs (AMD EPYC, Intel Xeon).", "r²SCAN relaxation of the glass in our DFT code, 6 runs (100 atoms): 101 to 878 s each on 16 vCPUs (AMD EPYC, Intel Xeon).", "levels of the glass in our DFT code, once with HSE06 and twice with dielectric-dependent PBE0, 6 runs (100 atoms): 205 to 472 s each on 16 vCPUs (AMD EPYC, Intel Xeon).", "melt and quench of the insulator on the channel with PET-MAD, 10 runs (235 atoms): 949 to 1,345 s each on 16 vCPUs (AMD EPYC, Intel Xeon).", "r²SCAN relaxation of the stack in our DFT code, 10 runs (235 atoms): 316 to 780 s each on 16 vCPUs (AMD EPYC, Intel Xeon)."]}